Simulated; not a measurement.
{"material": "amorphous SiO₂/largely crystalline HfO₂ with an oxide layer of 50% Ca and 50% Na", "family": "dipole layers between amorphous silica and largely crystalline hafnia", "design": {"dopant": "Na", "codopant": "Ca", "share": 50}, "added_cations_1e14_per_cm2": {"Ca": 3.63, "Na": 3.63}, "method": "Learned potentials made this structure. NEP89 quenched the two films, and PET-MAD relaxed them, and then, with every mass set to 25 u, melted the middle of the stack at 5000 K, held it at 3200 K for 4.5 ps, cooled it to 1400 K in 9 ps and then to 100 K, and relaxed it. r²SCAN at 500 eV (PAW, Γ point, dipole correction) then relaxed it for up to 12 steps, towards 0.12 eV/Å. Atoms tagged 0 stayed where the potentials put them, and those tagged 2 moved as one body. The undoped stacks' and crystalline oxides' values were calculated beforehand in the DFT code, with the same PAW files. A threshold shift is the vacuum step of a blank, which is the same stack with a layer of HfO₂, less this stack's.", "check_against_measurements": "This method missed its check: for six elements, differences between mean shifts were 0.32 V off, where 0.25 was allowed and predicting no change gives 0.44. That supports a large change's direction, and not its size. The other quantities are unchecked. No measured shift was compared for Ca. No measured shift was compared for Na.", "limits": "There is no silicon channel, gate metal or fixed charge, and the layer was put at the interface by hand. The potentials have no explicit long-range electrostatics. PET-MAD's energies favour large dipoles more than r²SCAN's do, so it probably exaggerates differences between layers. The slab's free faces can set its gap. The melt's height is fixed by an assumed volume for each oxide, which the added thickness mostly repeats.", "note": "This is one small glass. Its step scatters from glass to glass by 0.6 to 1.2 V, depending on the layer, so only the mean of many is a prediction. A state's shares are as the DFT code divides it among the atoms, and another division would give other shares.", "zero_of_the_shifts": "The blank only adds HfO₂ to HfO₂, which should shift nothing, yet its vacuum step lies 0.26 ± 0.05 V from that of the stack with no layer, for an unknown cause. So the zero of these shifts is unsure by about that much, and those from the blank were mostly more negative than the measured ones.", "threshold_shift_of_all_cells_V": {"mean": -1.185, "standard_error": 0.087, "cells": 128, "mean_from_the_stack_with_no_layer": -0.92}, "r2SCAN": {"vacuum_step_hafnia_less_silica_eV": -2.571, "slab_gap_eV": 2.528, "highest_filled_state_shares": {"O": 0.94, "Si": 0.03, "Hf": 0.0, "Ca": 0.02, "Na": 0.01}, "lowest_empty_state_shares": {"O": 0.43, "Si": 0.0, "Hf": 0.57, "Ca": 0.0, "Na": 0.0}, "threshold_shift_V": 1.047, "largest_force_left_eV_per_angstrom": 0.101, "dopants": {"Ca": {"effective_coordination_number": 4.29, "oxygen_bond_angstrom": 2.333, "share_of_its_oxygens_on_Si": 0.79, "share_of_its_oxygens_on_Hf": 0.21}, "Na": {"effective_coordination_number": 3.29, "oxygen_bond_angstrom": 2.352, "share_of_its_oxygens_on_Si": 0.47, "share_of_its_oxygens_on_Hf": 0.53}}, "Si_O_Si_bridges": 43, "oxygens_on_one_Si": 10, "O_O_bonds": 0}, "structure_from_the_learned_potentials": {"cell_angstrom": [10.5, 10.5, 28.0], "elements": "O Si Si O O O Si O O O O Si O Si Si O Si Si O O O Si Si O O O O O O O O O Si O O O Si Si O O O Si O O O O Si O Si O Si O O O O Si O O Si Si O O Si Si O O Si O Si O O O Hf O O Hf O O Hf O O O Hf Hf Hf O O Hf O O Hf O O Hf O O O Hf O O O O O O Hf Hf O O O O O O O O O O O Hf Hf O O O O O O Hf Hf O O Hf O O Hf Hf Hf O O O O Hf O Hf Hf Hf Ca Ca Na O O O Na Ca O O O Ca Na Na", "tags": "11011110011110101111101110110111100101000000001100000110011111001001000012212211222112212211122211111112211121121222122111212212221122222111122111111111111111", "positions_angstrom": [[1.546, 2.578, 9.406], [1.752, 8.042, 9.197], [0.545, 3.571, 8.642], [0.534, 2.626, 11.829], [0.139, 4.693, 9.785], [4.669, 0.456, 10.209], [4.442, 3.238, 12.613], [4.433, 6.752, 5.055], [5.133, 9.379, 5.551], [8.547, 9.041, 10.25], [4.836, 5.471, 9.275], [10.145, 6.146, 10.325], [9.57, 0.7, 12.94], [8.955, 9.348, 6.691], [3.041, 8.874, 13.607], [5.259, 4.156, 5.111], [8.846, 5.597, 13.138], [7.025, 8.442, 10.744], [9.774, 4.808, 14.268], [4.578, 4.711, 13.209], [8.433, 2.569, 11.388], [8.358, 6.497, 7.945], [3.364, 10.224, 10.861], [4.248, 1.983, 13.581], [3.098, 3.354, 11.552], [4.256, 7.725, 7.492], [8.872, 6.491, 9.435], [9.876, 6.057, 11.928], [6.817, 6.023, 7.868], [6.839, 6.911, 11.014], [6.794, 9.261, 12.117], [7.336, 0.679, 9.391], [5.87, 10.473, 9.225], [9.848, 2.943, 7.667], [9.446, 10.3, 7.905], [3.797, 9.484, 12.227], [4.066, 5.213, 5.489], [1.912, 2.398, 10.999], [5.896, 3.523, 7.521], [5.955, 1.586, 5.596], [10.474, 4.151, 5.378], [6.244, 3.152, 5.975], [1.408, 8.662, 7.728], [2.59, 8.597, 5.488], [10.284, 9.016, 5.766], [8.441, 7.936, 7.265], [7.214, 3.594, 11.325], [9.882, 0.803, 10.272], [6.064, 0.06, 6.209], [7.864, 3.404, 5.788], [1.165, 8.214, 6.195], [2.559, 4.74, 5.041], [1.379, 4.453, 7.544], [6.052, 8.897, 9.5], [2.299, 0.855, 11.204], [1.242, 4.994, 5.993], [0.971, 6.608, 6.024], [2.545, 6.632, 9.094], [9.72, 1.639, 11.687], [8.814, 10.446, 9.433], [5.824, 2.889, 11.743], [7.045, 4.149, 9.801], [9.262, 3.897, 6.453], [3.867, 6.323, 8.282], [2.661, 9.149, 9.897], [5.434, 0.229, 7.709], [4.122, 8.143, 5.894], [0.564, 7.495, 10.159], [6.134, 4.733, 8.582], [9.126, 5.378, 7.095], [7.634, 10.082, 6.052], [3.843, 5.244, 7.088], [7.37, 2.296, 17.615], [5.529, 7.686, 21.142], [5.528, 10.409, 20.949], [1.504, 2.306, 18.121], [9.029, 7.685, 21.141], [7.281, 5.199, 22.904], [10.36, 4.467, 16.135], [6.16, 0.565, 16.885], [9.031, 10.408, 20.949], [0.278, 2.758, 22.954], [9.029, 3.906, 22.53], [0.16, 7.603, 17.604], [8.884, 5.013, 18.822], [3.778, 5.2, 22.904], [9.027, 2.434, 21.141], [5.84, 7.508, 18.501], [3.778, 8.008, 22.956], [7.278, 2.758, 22.959], [2.327, 9.736, 18.835], [8.735, 0.833, 17.154], [9.284, 6.088, 17.129], [9.03, 9.155, 22.532], [0.28, 8.007, 22.955], [0.28, 10.45, 22.906], [0.314, 9.112, 19.048], [2.03, 5.476, 18.725], [3.868, 6.28, 19.302], [8.109, 6.828, 13.862], [7.415, 6.517, 19.333], [7.269, 3.847, 19.047], [1.343, 5.787, 16.806], [0.278, 5.2, 22.904], [2.03, 3.905, 22.53], [7.384, 9.535, 16.395], [7.631, 10.0, 14.599], [5.578, 5.6, 17.546], [7.279, 10.448, 22.906], [3.615, 0.969, 19.363], [8.579, 3.701, 16.818], [9.031, 5.159, 20.946], [7.376, 1.162, 19.334], [2.03, 10.408, 20.949], [5.53, 5.16, 20.948], [5.53, 2.434, 21.143], [9.215, 8.873, 17.089], [5.53, 3.906, 22.531], [7.278, 6.57, 21.43], [0.922, 2.759, 16.258], [0.174, 1.254, 19.278], [0.23, 6.445, 19.299], [2.03, 2.434, 21.141], [3.903, 9.67, 14.785], [3.779, 2.758, 22.956], [3.779, 1.319, 21.432], [5.176, 4.31, 18.917], [7.28, 8.007, 22.958], [2.028, 5.159, 20.947], [2.029, 9.155, 22.531], [0.268, 4.017, 18.536], [5.382, 2.52, 18.063], [0.278, 6.57, 21.429], [5.53, 9.156, 22.532], [0.278, 1.319, 21.431], [2.029, 7.686, 21.139], [3.779, 10.449, 22.907], [7.071, 9.229, 18.706], [3.018, 3.748, 18.536], [5.453, 0.313, 18.779], [4.369, 9.061, 18.567], [7.278, 1.32, 21.432], [3.778, 6.57, 21.43], [9.148, 10.264, 18.822], [3.786, 7.827, 16.015], [8.968, 9.054, 13.012], [7.295, 5.949, 15.891], [2.138, 8.017, 17.678], [1.465, 9.002, 13.742], [3.641, 7.346, 13.779], [9.844, 1.027, 15.086], [5.794, 6.568, 12.864], [2.005, 0.481, 17.38], [6.111, 7.94, 16.554], [7.629, 4.692, 12.492], [5.64, 0.179, 13.434], [2.772, 1.111, 15.035], [2.551, 5.614, 12.761]]}, "structure_after_r2SCAN": {"cell_angstrom": [10.5, 10.5, 28.0], "elements": "O Si Si O O O Si O O O O Si O Si Si O Si Si O O O Si Si O O O O O O O O O Si O O O Si Si O O O Si O O O O Si O Si O Si O O O O Si O O Si Si O O Si Si O O Si O Si O O O Hf O O Hf O O Hf O O O Hf Hf Hf O O Hf O O Hf O O Hf O O O Hf O O O O O O Hf Hf O O O O O O O O O O O Hf Hf O O O O O O Hf Hf O O Hf O O Hf Hf Hf O O O O Hf O Hf Hf Hf Ca Ca Na O O O Na Ca O O O Ca Na Na", "tags": "11011110011110101111101110110111100101000000001100000110011111001001000012212211222112212211122211111112211121121222122111212212221122222111122111111111111111", "positions_angstrom": [[1.547, 2.588, 9.416], [1.748, 8.046, 9.19], [0.545, 3.571, 8.642], [0.51, 2.633, 11.837], [0.142, 4.695, 9.792], [4.668, 0.46, 10.207], [4.415, 3.276, 12.605], [4.433, 6.752, 5.055], [5.133, 9.379, 5.551], [8.542, 9.06, 10.25], [4.834, 5.468, 9.279], [10.138, 6.15, 10.314], [9.525, 0.72, 12.945], [8.955, 9.348, 6.691], [2.951, 8.898, 13.54], [5.259, 4.156, 5.111], [8.76, 5.64, 13.084], [7.013, 8.446, 10.696], [9.648, 4.829, 14.224], [4.562, 4.755, 13.181], [8.4, 2.589, 11.416], [8.358, 6.497, 7.945], [3.341, 10.248, 10.83], [4.224, 2.035, 13.592], [3.057, 3.39, 11.57], [4.256, 7.725, 7.492], [8.868, 6.5, 9.434], [9.834, 6.071, 11.91], [6.817, 6.023, 7.868], [6.846, 6.915, 10.971], [6.725, 9.264, 12.057], [7.329, 0.69, 9.401], [5.868, 10.481, 9.216], [9.848, 2.943, 7.667], [9.446, 10.3, 7.905], [3.766, 9.496, 12.193], [4.066, 5.213, 5.489], [1.888, 2.417, 11.008], [5.896, 3.523, 7.521], [5.955, 1.586, 5.596], [10.474, 4.151, 5.378], [6.244, 3.152, 5.975], [1.408, 8.662, 7.728], [2.59, 8.597, 5.488], [10.284, 9.016, 5.766], [8.441, 7.936, 7.265], [7.175, 3.603, 11.315], [9.86, 0.832, 10.276], [6.064, 0.06, 6.209], [7.864, 3.404, 5.788], [1.165, 8.214, 6.195], [2.559, 4.74, 5.041], [1.379, 4.453, 7.544], [6.055, 8.901, 9.452], [2.299, 0.884, 11.218], [1.242, 4.994, 5.993], [0.971, 6.608, 6.024], [2.558, 6.644, 9.112], [9.69, 1.659, 11.695], [8.809, 10.465, 9.423], [5.781, 2.897, 11.725], [7.046, 4.143, 9.793], [9.262, 3.897, 6.453], [3.867, 6.323, 8.282], [2.639, 9.178, 9.875], [5.434, 0.229, 7.709], [4.122, 8.143, 5.894], [0.568, 7.491, 10.16], [6.134, 4.733, 8.582], [9.126, 5.378, 7.095], [7.634, 10.082, 6.052], [3.843, 5.244, 7.088], [7.165, 2.322, 17.504], [5.32, 7.702, 21.03], [5.319, 10.425, 20.836], [1.35, 2.325, 18.058], [8.82, 7.702, 21.028], [7.072, 5.216, 22.791], [10.216, 4.477, 16.066], [5.981, 0.598, 16.766], [8.822, 10.425, 20.837], [0.069, 2.775, 22.841], [8.82, 3.923, 22.418], [-0.013, 7.634, 17.495], [8.694, 5.024, 18.704], [3.569, 5.216, 22.791], [8.818, 2.451, 21.028], [5.666, 7.553, 18.38], [3.569, 8.024, 22.843], [7.069, 2.774, 22.846], [2.127, 9.753, 18.712], [8.539, 0.855, 17.062], [9.122, 6.108, 17.034], [8.821, 9.172, 22.42], [0.07, 8.024, 22.842], [0.071, 10.466, 22.793], [0.123, 9.129, 18.95], [1.836, 5.485, 18.629], [3.666, 6.306, 19.2], [8.034, 6.883, 13.798], [7.215, 6.534, 19.223], [7.061, 3.872, 18.949], [1.175, 5.815, 16.716], [0.069, 5.216, 22.791], [1.82, 3.922, 22.418], [7.223, 9.573, 16.272], [7.526, 10.03, 14.5], [5.38, 5.639, 17.43], [7.07, 10.465, 22.793], [3.395, 1.01, 19.241], [8.451, 3.721, 16.808], [8.822, 5.176, 20.834], [7.17, 1.197, 19.223], [1.821, 10.425, 20.836], [5.32, 5.176, 20.835], [5.32, 2.451, 21.03], [9.035, 8.897, 16.99], [5.32, 3.922, 22.418], [7.069, 6.587, 21.317], [0.797, 2.79, 16.199], [-0.019, 1.272, 19.181], [0.036, 6.477, 19.198], [1.82, 2.45, 21.028], [3.827, 9.64, 14.74], [3.57, 2.775, 22.844], [3.57, 1.336, 21.319], [4.988, 4.346, 18.797], [7.07, 8.024, 22.845], [1.819, 5.176, 20.835], [1.82, 9.172, 22.419], [0.121, 4.042, 18.467], [5.177, 2.546, 17.951], [0.069, 6.586, 21.317], [5.321, 9.172, 22.42], [0.068, 1.336, 21.318], [1.82, 7.702, 21.026], [3.57, 10.466, 22.794], [6.88, 9.27, 18.601], [2.851, 3.778, 18.44], [5.249, 0.35, 18.649], [4.18, 9.093, 18.464], [7.069, 1.336, 21.319], [3.569, 6.587, 21.317], [8.952, 10.279, 18.71], [3.626, 7.738, 15.897], [8.915, 9.081, 12.922], [7.141, 5.974, 15.779], [1.958, 8.068, 17.533], [1.383, 9.084, 13.662], [3.496, 7.346, 13.675], [9.903, 0.91, 15.098], [5.724, 6.64, 12.778], [1.778, 0.492, 17.268], [5.957, 7.971, 16.444], [7.551, 4.721, 12.466], [5.564, 0.199, 13.333], [2.769, 1.122, 15.03], [2.518, 5.605, 12.582]]}, "run_times": ["melt and quench of 2 cells with the learned potential PET-MAD, 64 runs (158 atoms): 2,185 to 5,118 s each on 4 vCPUs (AMD EPYC, Intel Xeon).", "r²SCAN relaxation, 128 runs (158 atoms): 114 to 1,376 s each on 16 vCPUs (AMD EPYC, Intel Xeon).", "HSE06 single point, 4 runs (158 atoms): 381 to 628 s each on 16 vCPUs (AMD EPYC)."]}